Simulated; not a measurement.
{"formula": "C10H14O3S2", "space_group": "P2_1", "property": "Bader charges", "method": {"name": "r²SCAN+rVV10, with Bader's analysis of the density", "program": "our DFT code", "known_error": "In our tests on over 100 crystals, our DFT code's and VASP's mean charges of an element differed by 0.01 e in the median, and by about 0.3 e at most, in perchlorates, where our DFT code's match a calculation with all the electrons."}, "notes": ["Sites are numbered by element in the order of the structure's list, and are given only where an element's atoms differ by 0.05 e or more.", "A Bader charge is not an oxidation state: in a salt it's usually smaller, and in an alloy it also counts how the atoms share the space.", "Our own script averages the atoms' charges, and gives any maximum of the density on a bond between two like atoms of a non-metal or metalloid to those atoms.", "The remaining notes are on the crystal's structure and ground state.", "In a crystal of molecules, the gap in r²SCAN+rVV10 was typically 35 to 45% narrower than by G₀W₀ in our tests."], "structure": {"cell": {"a": 5.151, "b": 9.799, "c": 10.791, "beta": 95.98}, "sites": [["C", "2a", 0.0216, 0, 0.1051], ["C", "2a", 0.1079, 0.9138, 0.2189], ["C", "2a", 0.0818, 0.7215, 0.7453], ["C", "2a", 0.2239, 0.9969, 0.3294], ["C", "2a", 0.2616, 0.8356, 0.7198], ["C", "2a", 0.2731, 0.9589, 0.8058], ["C", "2a", 0.3475, 0.0864, 0.737], ["C", "2a", 0.3902, 0.4393, 0.3864], ["C", "2a", 0.4221, 0.5616, 0.3347], ["C", "2a", 0.4305, 0.8285, 0.6325], ["H", "2a", 0.0968, 0.2602, 0.2195], ["H", "2a", 0.0583, 0.436, 0.9726], ["H", "2a", 0.0558, 0.3521, 0.7568], ["H", "2a", 0.0812, 0.9768, 0.8386], ["H", "2a", 0.178, 0.0634, 0.0745], ["H", "2a", 0.1806, 0.1095, 0.6675], ["H", "2a", 0.2574, 0.8434, 0.1926], ["H", "2a", 0.2357, 0.4207, 0.4453], ["H", "2a", 0.2847, 0.9309, 0.4086], ["H", "2a", 0.2949, 0.6474, 0.3486], ["H", "2a", 0.3957, 0.054, 0.3076], ["H", "2a", 0.4102, 0.8597, 0.9543], ["H", "2a", 0.4398, 0.7379, 0.5752], ["H", "2a", 0.5073, 0.1786, 0.8867], ["O", "2a", 0.2521, 0.7075, 0.9877], ["O", "2a", 0.3768, 0.2001, 0.8168], ["O", "2a", 0.4661, 0.9396, 0.9094], ["S", "2a", 0.0049, 0.6139, 0.6105], ["S", "2a", 0.243, 0.6154, 0.874]], "relaxed_in": "r²SCAN+rVV10", "starting_structure": "a measured one from the Crystallography Open Database"}, "values": {"mean_charges_e": {"C": 0.05, "H": 0.14, "O": -1.22, "S": 0.61}, "charges_of_unlike_sites_e": {"C1": -0.15, "C2": 0.02, "C3": -0.21, "C4": -0.1, "C5": -0.05, "C6": 0.53, "C7": 0.59, "C8": -0.04, "C9": -0.07, "C10": -0.06, "H1": 0.09, "H2": 0.09, "H3": 0.07, "H4": 0.03, "H5": 0.07, "H6": 0.03, "H7": 0.08, "H8": 0.06, "H9": 0.06, "H10": 0.05, "H11": 0.05, "H12": 0.62, "H13": 0.06, "H14": 0.63, "O1": -1.33, "O2": -1.19, "O3": -1.16, "S1": 0.0, "S2": 1.22}, "mean_basin_volumes_Å3": {"C": 9.0, "H": 5.8, "O": 17.1, "S": 21.2}}, "ground_state": {"method": "r²SCAN+rVV10", "program": "our DFT code", "energy_above_hull_meV_per_atom": 211, "magnetic_order": "none"}, "notes_on_the_results": {"notes": ["The basins leave out 3% of the cell, where the density is under 0.001 electrons per bohr³.", "The remaining notes are on the crystal's structure and ground state.", "Its volume ends 6% smaller than in the measured structure from which it began. The calculation leaves out thermal and zero-point expansion."]}, "run_times": {"this_property": ["Our DFT code, r²SCAN+rVV10 single point with Bader charges (58 atoms, 72 k-points): 27 s on 16 vCPUs (AMD EPYC)."]}}